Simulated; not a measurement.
{"material": "β-Al₁.₂₅Ga₀.₇₅O₃/β-Al₀.₂₅Ga₁.₇₅O₃ on β-Al₀.₂₅Ga₁.₇₅O₃(−201)", "family": "junctions of β-Ga₂O₃'s alloys", "design": {"substrate": "beta-Al0.25Ga1.75O3", "face": "-201", "first": "beta-Al1.25Ga0.75O3", "second": "beta-Al0.25Ga1.75O3"}, "junction": "β-Al₁.₂₅Ga₀.₇₅O₃/β-Al₀.₂₅Ga₁.₇₅O₃ on β-Al₀.₂₅Ga₁.₇₅O₃(−201)", "structure": "β-gallia", "substrate": "β-Al₀.₂₅Ga₁.₇₅O₃", "face": "(−201)", "method": {"program": "dft", "version": "0.2.0 for most permittivities and relaxations of superlattices", "settings": "PAW at 520 eV. Each layer is relaxed in r²SCAN as a strained bulk crystal. Its band edges are those of a dielectric-dependent hybrid, which is PBE0 with its share of exact exchange set once to the inverse of the layer's electronic permittivity in r²SCAN. r²SCAN adds the shifts from a finer k-mesh and from spin–orbit coupling. The potentials at the atoms of an r²SCAN superlattice line up the two layers, whose middles are held while the interfaces relax, and the barriers are the mean of its two interfaces'."}, "check_against_measurements": {"summary": "The barrier for electrons was compared with 10 measured junctions of β-(Al,Ga)₂O₃ on β-Ga₂O₃ (Bhuiyan et al., 2020, 2021 and 2023; Wakabayashi et al., 2018), each a valence offset from photoemission plus measured gaps, with up to 52% Al, which was rounded to eighths. Its mean error was 0.07 eV in a value and 0.12 eV in a change between two junctions, but nine of the ten come from one laboratory and are uncertain by 0.15 to 0.2 eV, and four are on (100), which isn't offered here since its calculated value depends by up to 0.2 eV on where the alloy's cell is cut. The barrier for holes, on which the type of alignment rests, failed its check, and the face's effect, alloys with In or more Al, other substrates and the gaps are unchecked.", "properties": {"barrier for electrons": {"bar": "met", "least_change_taken_as_resolved": "0.2 eV"}}, "failed": {"barrier for holes": "an error in a change of 0.133 eV, against a bar of 0.06 and 0.125 for predicting no change"}}, "warnings": "An alloy is one small ordered cell, the interfaces are undoped, and the atoms don't vibrate. Whether a layer could be grown, or would relax its strain, separate or take another structure, is untested.", "definitions": "The barrier for electrons is the second layer's conduction edge less the first's, and that for holes is the first's valence edge less the second's. Of the four methods, the last is the result, and the only one that the check against measurements speaks of. The substrate only sets the lattice in the plane. Strain is positive under tension, against a lattice that in an alloy is interpolated linearly between calculated ones.", "barriers_from_the_first_layer_into_the_second_eV": {"r²SCAN": {"electrons": -0.805, "holes": -0.007}, "HSE06": {"electrons": -0.748, "holes": -0.038}, "dielectric-dependent hybrid": {"electrons": -0.874, "holes": -0.262}, "that hybrid with spin–orbit coupling": {"electrons": -0.874, "holes": -0.262}}, "calculated_alignment": "straddling (type I)", "layers": [{"material": "β-Al₁.₂₅Ga₀.₇₅O₃", "is_an_ordered_model_of_an_alloy": true, "strains_along_the_cell_vectors_in_the_plane_percent": [1.91, 2.2], "principal_strains_in_the_plane_percent": [1.91, 2.2], "strain_along_the_growth_percent": -1.34, "mean_bonds_A": {"Al–O": 1.953, "Al–O in tetrahedra": 1.795, "Ga–O in tetrahedra": 1.848}, "electronic_permittivity_r2scan": 3.28, "share_of_exact_exchange": 0.305, "orbitals_of_the_edges_r2scan": {"valence": {"O 2p": 0.984, "Ga 3d": 0.008}, "conduction": {"O 2s": 0.306, "O 2p": 0.061, "Al 3s": 0.252, "Ga 4s": 0.373}}, "gap_eV": {"r²SCAN": 4.012, "HSE06": 5.128, "dielectric-dependent hybrid": 6.441, "that hybrid with spin–orbit coupling": 6.442}, "structure_before_relaxing_A": {"symbols": ["O", "O", "O", "O", "O", "O", "O", "O", "O", "O", "O", "O", "Al", "Al", "Al", "Al", "Al", "Ga", "Ga", "Ga"], "cell": [[14.667511, 0.0, 0.0], [0.0, 3.023, 0.0], [3.316208, 0.0, 4.538628]], "positions": [[3.257097, 0.0, 0.984882], [10.590852, 1.5115, 0.984882], [12.976938, 0.0, 0.998498], [5.643182, 1.5115, 0.998498], [8.153881, 0.0, 1.202736], [15.487636, 1.5115, 1.202736], [9.829839, 0.0, 3.335892], [2.496083, 1.5115, 3.335892], [5.006782, 0.0, 3.54013], [12.340537, 1.5115, 3.54013], [14.726623, 0.0, 3.553746], [7.392867, 1.5115, 3.553746], [5.006851, 0.0, 0.027232], [12.340607, 1.5115, 0.027232], [12.976868, 0.0, 4.511396], [5.643113, 1.5115, 4.511396], [14.624175, 0.0, 1.747372], [7.29042, 1.5115, 1.747372], [3.359544, 0.0, 2.791256], [10.6933, 1.5115, 2.791256]]}, "structure_after_relaxing_A": {"symbols": ["O", "O", "O", "O", "O", "O", "O", "O", "O", "O", "O", "O", "Al", "Al", "Al", "Al", "Al", "Ga", "Ga", "Ga"], "cell": [[14.667511, 0.0, 0.0], [0.0, 3.023, 0.0], [3.429805, 0.0, 4.532669]], "positions": [[3.286886, -0.0, 0.97137], [10.667602, 1.5115, 0.953561], [13.067551, -0.0, 0.943378], [5.649678, 1.5115, 0.95613], [8.242048, -0.0, 1.15119], [15.493548, 1.5115, 1.196617], [9.860456, 0.0, 3.373321], [2.528651, 1.5115, 3.353487], [5.087055, 0.0, 3.613394], [12.442256, 1.5115, 3.575668], [14.795859, -0.0, 3.517181], [7.443719, 1.5115, 3.573374], [4.970478, -0.0, 0.013348], [12.348059, 1.5115, 0.018943], [13.132461, -0.0, 4.495663], [5.749247, 1.5115, 4.549069], [14.678082, -0.0, 1.71066], [7.333993, 1.5115, 1.703516], [3.430552, 0.0, 2.832492], [10.764982, 1.5115, 2.824322]]}}, {"material": "β-Al₀.₂₅Ga₁.₇₅O₃", "is_an_ordered_model_of_an_alloy": true, "strains_along_the_cell_vectors_in_the_plane_percent": [0.0, 0.0], "principal_strains_in_the_plane_percent": [0.0, 0.0], "strain_along_the_growth_percent": -0.02, "mean_bonds_A": {"Al–O": 1.944, "Ga–O": 1.994, "Ga–O in tetrahedra": 1.844}, "electronic_permittivity_r2scan": 3.66, "share_of_exact_exchange": 0.273, "orbitals_of_the_edges_r2scan": {"valence": {"O 2p": 0.985, "Ga 4p": 0.006, "Ga 3d": 0.006}, "conduction": {"O 2s": 0.314, "O 2p": 0.026, "Al 3s": 0.04, "Ga 4s": 0.607, "Ga 4p": 0.013}}, "gap_eV": {"r²SCAN": 3.2, "HSE06": 4.341, "dielectric-dependent hybrid": 5.305, "that hybrid with spin–orbit coupling": 5.306}, "structure_before_relaxing_A": {"symbols": ["O", "O", "O", "O", "O", "O", "O", "O", "O", "O", "O", "O", "Al", "Ga", "Ga", "Ga", "Ga", "Ga", "Ga", "Ga"], "cell": [[14.667511, 0.0, 0.0], [0.0, 3.023, 0.0], [3.412467, 0.0, 4.671327]], "positions": [[3.277985, 0.0, 1.013678], [10.61174, 1.5115, 1.013678], [12.998115, 0.0, 1.027692], [5.664359, 1.5115, 1.027692], [8.179389, 0.0, 1.237902], [15.513145, 1.5115, 1.237902], [9.900589, 0.0, 3.433425], [2.566833, 1.5115, 3.433425], [5.081864, 0.0, 3.643635], [12.415619, 1.5115, 3.643635], [14.801993, 0.0, 3.657649], [7.468238, 1.5115, 3.657649], [5.007429, 0.0, 0.028028], [12.341184, 1.5115, 0.028028], [13.07255, 0.0, 4.643299], [5.738794, 1.5115, 4.643299], [14.661235, 0.0, 1.798461], [7.327479, 1.5115, 1.798461], [3.418743, 0.0, 2.872866], [10.752499, 1.5115, 2.872866]]}, "structure_after_relaxing_A": {"symbols": ["O", "O", "O", "O", "O", "O", "O", "O", "O", "O", "O", "O", "Al", "Ga", "Ga", "Ga", "Ga", "Ga", "Ga", "Ga"], "cell": [[14.667511, 0.0, 0.0], [0.0, 3.023, 0.0], [3.418365, 0.0, 4.670332]], "positions": [[3.348426, 0.0, 0.992614], [10.602073, 1.5115, 1.027142], [13.016081, 0.0, 1.026206], [5.652694, 1.5115, 0.965812], [8.155614, -0.0, 1.240711], [15.542007, 1.5115, 1.22541], [9.848646, -0.0, 3.478778], [2.58586, 1.5115, 3.43336], [5.116913, 0.0, 3.625175], [12.385878, 1.5115, 3.645268], [14.798627, 0.0, 3.661733], [7.510431, 1.5115, 3.672366], [5.010356, -0.0, 0.008411], [12.346613, 1.5115, 0.019455], [13.047528, -0.0, 4.664963], [5.772477, 1.5115, 4.653606], [14.671639, 0.0, 1.803417], [7.281745, 1.5115, 1.811604], [3.452459, 0.0, 2.855527], [10.712692, 1.5115, 2.891764]]}}], "superlattice": {"thicknesses_A": {"β-Al₀.₂₅Ga₁.₇₅O₃": 14.0, "β-Al₁.₂₅Ga₀.₇₅O₃": 13.6}, "atoms_held": [1, 4, 7, 10, 13, 16, 19, 22, 25, 28, 31, 34, 37, 40, 43, 46, 49, 52, 55, 58, 61, 64, 67, 70, 73, 76, 79, 82, 85, 88, 91, 94, 97, 100, 103, 106, 109, 112, 115, 118], "structure_before_relaxing_A": {"symbols": ["O", "O", "O", "O", "O", "O", "O", "O", "O", "O", "O", "O", "O", "O", "O", "O", "O", "O", "O", "O", "O", "O", "O", "O", "O", "O", "O", "O", "O", "O", "O", "O", "O", "O", "O", "O", "Al", "Al", "Al", "Ga", "Ga", "Ga", "Ga", "Ga", "Ga", "Ga", "Ga", "Ga", "Ga", "Ga", "Ga", "Ga", "Ga", "Ga", "Ga", "Ga", "Ga", "Ga", "Ga", "Ga", "O", "O", "O", "O", "O", "O", "O", "O", "O", "O", "O", "O", "O", "O", "O", "O", "O", "O", "O", "O", "O", "O", "O", "O", "O", "O", "O", "O", "O", "O", "O", "O", "O", "O", "O", "O", "Al", "Al", "Al", "Al", "Al", "Al", "Al", "Al", "Al", "Al", "Al", "Al", "Al", "Al", "Al", "Ga", "Ga", "Ga", "Ga", "Ga", "Ga", "Ga", "Ga", "Ga"], "cell": [[14.667511, 0.0, 0.0], [0.0, 3.023, 0.0], [5.876999, 0.0, 27.609003]], "positions": [[3.348426, 0.0, 0.992614], [6.766791, 0.0, 5.662946], [10.185156, 0.0, 10.333278], [10.602073, 1.5115, 1.027142], [14.020438, 1.5115, 5.697474], [2.771292, 1.5115, 10.367806], [13.016081, 0.0, 1.026206], [1.766935, 0.0, 5.696538], [5.1853, 0.0, 10.36687], [5.652694, 1.5115, 0.965812], [9.071059, 1.5115, 5.636144], [12.489424, 1.5115, 10.306476], [8.155614, 0.0, 1.240711], [11.573979, 0.0, 5.911043], [14.992344, 0.0, 10.581375], [0.874496, 1.5115, 1.22541], [4.292861, 1.5115, 5.895742], [7.711226, 1.5115, 10.566074], [9.848646, 0.0, 3.478778], [13.267011, 0.0, 8.14911], [16.685376, 0.0, 12.819442], [2.58586, 1.5115, 3.43336], [6.004225, 1.5115, 8.103692], [9.42259, 1.5115, 12.774024], [5.116913, 0.0, 3.625175], [8.535278, 0.0, 8.295507], [11.953643, 0.0, 12.965839], [12.385878, 1.5115, 3.645268], [15.804243, 1.5115, 8.3156], [4.555097, 1.5115, 12.985932], [14.798627, 0.0, 3.661733], [3.549481, 0.0, 8.332065], [6.967846, 0.0, 13.002397], [7.510431, 1.5115, 3.672366], [10.928796, 1.5115, 8.342698], [14.347161, 1.5115, 13.01303], [5.010356, 0.0, 0.008411], [8.428721, 0.0, 4.678743], [11.847086, 0.0, 9.349075], [12.346613, 1.5115, 0.019455], [1.097467, 1.5115, 4.689787], [4.515832, 1.5115, 9.360119], [13.047528, 0.0, 4.664963], [16.465893, 0.0, 9.335295], [5.216747, 0.0, 14.005627], [5.772477, 1.5115, 4.653606], [9.190842, 1.5115, 9.323938], [12.609207, 1.5115, 13.99427], [14.671639, 0.0, 1.803417], [3.422493, 0.0, 6.473749], [6.840858, 0.0, 11.144081], [7.281745, 1.5115, 1.811604], [10.70011, 1.5115, 6.481936], [14.118475, 1.5115, 11.152268], [3.452459, 0.0, 2.855527], [6.870824, 0.0, 7.525859], [10.289189, 0.0, 12.196191], [10.712692, 1.5115, 2.891764], [14.131057, 1.5115, 7.562096], [2.881911, 1.5115, 12.232428], [13.541981, 0.0, 14.982366], [16.971786, 0.0, 19.515035], [5.73408, 0.0, 24.047704], [6.255186, 1.5115, 14.964557], [9.684991, 1.5115, 19.497226], [13.114796, 1.5115, 24.029895], [8.655135, 0.0, 14.954374], [12.08494, 0.0, 19.487043], [15.514745, 0.0, 24.019712], [15.904773, 1.5115, 14.967126], [4.667067, 1.5115, 19.499795], [8.096872, 1.5115, 24.032464], [3.829632, 0.0, 15.162186], [7.259437, 0.0, 19.694855], [10.689242, 0.0, 24.227524], [11.081132, 1.5115, 15.207613], [14.510937, 1.5115, 19.740282], [17.940742, 1.5115, 24.272951], [5.44804, 0.0, 17.384317], [8.877845, 0.0, 21.916986], [12.30765, 0.0, 26.449655], [12.783746, 1.5115, 17.364483], [16.213551, 1.5115, 21.897152], [19.643356, 1.5115, 26.429821], [15.34215, 0.0, 17.62439], [18.771955, 0.0, 22.157059], [7.534249, 0.0, 26.689728], [8.02984, 1.5115, 17.586664], [11.459645, 1.5115, 22.119333], [14.88945, 1.5115, 26.652002], [10.383443, 0.0, 17.528177], [13.813248, 0.0, 22.060846], [17.243053, 0.0, 26.593515], [17.698814, 1.5115, 17.58437], [6.461108, 1.5115, 22.117039], [9.890913, 1.5115, 26.649708], [15.225573, 0.0, 14.024344], [3.987867, 0.0, 18.557013], [7.417672, 0.0, 23.089682], [7.935643, 1.5115, 14.029939], [11.365448, 1.5115, 18.562608], [14.795253, 1.5115, 23.095277], [8.720045, 0.0, 18.506659], [12.14985, 0.0, 23.039328], [15.579655, 0.0, 27.571997], [16.004342, 1.5115, 18.560065], [19.434147, 1.5115, 23.092734], [2.319442, 1.5115, 0.0164], [10.265666, 0.0, 15.721656], [13.695471, 0.0, 20.254325], [17.125276, 0.0, 24.786994], [17.589088, 1.5115, 15.714512], [6.351382, 1.5115, 20.247181], [9.781187, 1.5115, 24.77985], [13.685647, 0.0, 16.843488], [17.115452, 0.0, 21.376157], [5.877746, 0.0, 25.908826], [6.352566, 1.5115, 16.835318], [9.782371, 1.5115, 21.367987], [13.212176, 1.5115, 25.900656]]}, "structure_after_relaxing_A": {"symbols": ["O", "O", "O", "O", "O", "O", "O", "O", "O", "O", "O", "O", "O", "O", "O", "O", "O", "O", "O", "O", "O", "O", "O", "O", "O", "O", "O", "O", "O", "O", "O", "O", "O", "O", "O", "O", "Al", "Al", "Al", "Ga", "Ga", "Ga", "Ga", "Ga", "Ga", "Ga", "Ga", "Ga", "Ga", "Ga", "Ga", "Ga", "Ga", "Ga", "Ga", "Ga", "Ga", "Ga", "Ga", "Ga", "O", "O", "O", "O", "O", "O", "O", "O", "O", "O", "O", "O", "O", "O", "O", "O", "O", "O", "O", "O", "O", "O", "O", "O", "O", "O", "O", "O", "O", "O", "O", "O", "O", "O", "O", "O", "Al", "Al", "Al", "Al", "Al", "Al", "Al", "Al", "Al", "Al", "Al", "Al", "Al", "Al", "Al", "Ga", "Ga", "Ga", "Ga", "Ga", "Ga", "Ga", "Ga", "Ga"], "cell": [[14.667511, 0.0, 0.0], [0.0, 3.023, 0.0], [5.876999, 0.0, 27.609003]], "positions": [[3.318437, 0.0, 1.002951], [6.766791, 0.0, 5.662946], [10.178302, 0.0, 10.335603], [10.566492, 1.5115, 1.01274], [14.020438, 1.5115, 5.697474], [2.774462, 1.5115, 10.364372], [13.007939, 0.0, 1.035446], [1.766935, 0.0, 5.696538], [5.189552, 0.0, 10.370204], [5.663751, 1.5115, 0.995686], [9.071059, 1.5115, 5.636144], [12.483761, 1.5115, 10.301315], [8.20921, 0.0, 1.213632], [11.573979, 0.0, 5.911043], [14.992277, 0.0, 10.576005], [0.91938, 1.5115, 1.212664], [4.292861, 1.5115, 5.895742], [7.706518, 1.5115, 10.552581], [9.848699, 0.0, 3.47555], [13.267011, 0.0, 8.14911], [16.693055, 0.0, 12.806414], [2.58728, 1.5115, 3.443132], [6.004225, 1.5115, 8.103692], [9.365428, 1.5115, 12.771149], [5.114714, 0.0, 3.629289], [8.535278, 0.0, 8.295507], [11.903702, 0.0, 12.969676], [12.380197, 1.5115, 3.643439], [15.804243, 1.5115, 8.3156], [4.592252, 1.5115, 12.955704], [14.799136, 0.0, 3.649415], [3.549481, 0.0, 8.332065], [7.034766, 0.0, 13.003464], [7.515548, 1.5115, 3.662567], [10.928796, 1.5115, 8.342698], [14.321077, 1.5115, 12.992978], [4.997118, 0.0, 0.053049], [8.428721, 0.0, 4.678743], [11.842591, 0.0, 9.346962], [12.311575, 1.5115, 0.033238], [1.097467, 1.5115, 4.689787], [4.520265, 1.5115, 9.360366], [13.046831, 0.0, 4.658329], [16.465893, 0.0, 9.335295], [5.279044, 0.0, 13.96179], [5.773162, 1.5115, 4.649809], [9.190842, 1.5115, 9.323938], [12.562117, 1.5115, 13.990868], [14.69173, 0.0, 1.783522], [3.422493, 0.0, 6.473749], [6.84899, 0.0, 11.147319], [7.327074, 1.5115, 1.794916], [10.70011, 1.5115, 6.481936], [14.113794, 1.5115, 11.134077], [3.449454, 0.0, 2.867321], [6.870824, 0.0, 7.525859], [10.237926, 0.0, 12.1993], [10.710078, 1.5115, 2.883987], [14.131057, 1.5115, 7.562096], [2.900838, 1.5115, 12.225146], [13.576247, 0.0, 14.972016], [16.971786, 0.0, 19.515035], [5.740155, 0.0, 24.048277], [6.296217, 1.5115, 14.978597], [9.684991, 1.5115, 19.497226], [13.111196, 1.5115, 24.032825], [8.669088, 0.0, 14.94266], [12.08494, 0.0, 19.487043], [15.510331, 0.0, 24.016627], [15.894794, 1.5115, 14.936904], [4.667067, 1.5115, 19.499795], [8.101466, 1.5115, 24.038345], [3.776154, 0.0, 15.185656], [7.259437, 0.0, 19.694855], [10.688062, 0.0, 24.231292], [11.04024, 1.5115, 15.223479], [14.510937, 1.5115, 19.740282], [17.942613, 1.5115, 24.286785], [5.446988, 0.0, 17.385049], [8.877845, 0.0, 21.916986], [12.297119, 0.0, 26.460362], [12.783405, 1.5115, 17.356011], [16.213551, 1.5115, 21.897152], [19.705013, 1.5115, 26.440379], [15.343853, 0.0, 17.622018], [18.771955, 0.0, 22.157059], [7.58528, 0.0, 26.69205], [8.035171, 1.5115, 17.589102], [11.459645, 1.5115, 22.119333], [14.846753, 1.5115, 26.686057], [10.383835, 0.0, 17.538275], [13.813248, 0.0, 22.060846], [17.174619, 0.0, 26.593518], [17.692884, 1.5115, 17.593255], [6.461108, 1.5115, 22.117039], [9.917459, 1.5115, 26.66975], [15.239638, 0.0, 13.97846], [3.987867, 0.0, 18.557013], [7.421953, 0.0, 23.091209], [7.972556, 1.5115, 14.016538], [11.365448, 1.5115, 18.562608], [14.79093, 1.5115, 23.095104], [8.721985, 0.0, 18.512948], [12.14985, 0.0, 23.039328], [15.517335, 0.0, 27.615419], [16.004041, 1.5115, 18.563798], [19.434147, 1.5115, 23.092734], [2.369955, 1.5115, 0.023159], [10.249346, 0.0, 15.737524], [13.695471, 0.0, 20.254325], [17.11514, 0.0, 24.786999], [17.545995, 1.5115, 15.728694], [6.351382, 1.5115, 20.247181], [9.786141, 1.5115, 24.798043], [13.689061, 0.0, 16.832812], [17.115452, 0.0, 21.376157], [5.931835, 0.0, 25.907996], [6.355952, 1.5115, 16.842001], [9.782371, 1.5115, 21.367987], [13.190924, 1.5115, 25.907486]]}}, "run_times": ["r²SCAN relaxation of a strained layer in the DFT code, 2 runs (20 atoms): 23 to 49 s each on 16 vCPUs (AMD EPYC).", "r²SCAN bands and permittivity of a strained layer in the DFT code, 2 runs (20 atoms): 136 to 170 s each on 16 vCPUs (AMD EPYC).", "r²SCAN, HSE06, dielectric-dependent hybrid and spin–orbit levels of a strained layer in the DFT code, 2 runs (20 atoms): 35 to 83 s each on 16 vCPUs (AMD EPYC).", "r²SCAN relaxation of the superlattice (120 atoms): 48 s on 16 vCPUs (AMD EPYC)."]}